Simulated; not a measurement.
{"what": "the Si 2p and C 1s XPS lines at a defect", "defect": "a dangling bond on Si, backed by three C", "place": "0.7 Å into the 4H-SiC from interface 1, the Si face, (0001), of 4H-SiC under nitrided SiO₂", "stack": "nitrided SiO₂ on the polar faces of 4H-SiC", "series": ["XPS lines: the dangling bonds of one stack, in a stack of nitrided SiO₂ on the polar faces of 4H-SiC"], "model": "The clean cell has 283 atoms and is 11.1 × 11.1 Å in the plane. It repeats 15 Å of 4H-SiC and 12 Å of amorphous SiO₂, with no vacuum. In the plane the 4H-SiC has r²SCAN's lattice constant (a = 3.078 Å). The film is one small, fully bonded network of about 2.3 g/cm³, which stands in for the glass. It has five N atoms near interface 1, but its band edges and permittivity are taken as the pure oxide's. Interface 1 has six Si–O and five Si–N bonds to the film, with one C adatom on three Si. Interface 2 has three C–Si and three C–O bonds to the film, with eight threefold N atoms in place of C. The cell is one of 48 networks that were annealed by switching bonds under a model of springs, with three H atoms on chosen sorts of site. The learned potential PET-MAD relaxed the lowest, and r²SCAN chose among eight for a low energy, a clean gap, a small field in the channel and a usual density. The cell was aged until 47 anneals and pushes with PET-MAD proposed nothing that r²SCAN put 0.01 eV lower. r²SCAN then relaxed its atoms and its period. A real interface has many local structures, and this is only one.", "method": "XPS binding energies by ΔSCF in VASP 6.6.1, with plane waves to 420 eV and PAW potentials, in the screened hybrid HSE06, the meta-GGA r²SCAN and the GGA PBEsol, each self-consistent. A binding energy is the total energy with one core electron taken from one atom, less the ground state's, with the atoms held. The valence electrons relax about the hole. The hole is spherical and has no spin, and the other core electrons are frozen, so there are no multiplets, spin–orbit splittings, satellites or widths. The structures were relaxed beforehand in our DFT code's HSE06. The runs have the one k-point (¼, ¼, ¼). The electron leaves the cell, and the hole's periodic images are removed by this study's own solution of Komsa and Pasquarello's model, with the layers' calculated optical permittivities. That leaves a lone hole at its nearest interface, with the thick layer on each side going on for ever, and with any layer of under 8.5 Å between them as it is. No layer has free carriers. The defect has the lowest form that a search found near its site, from starts that were built by rule or proposed by learned potentials. It's named as it was built, and its bonds show what it became. Only a few of the added and near atoms have a hole. Most near ones were picked for a bond to an added atom or for the largest change of their potential in our DFT code, so they aren't typical. Each charge has the spin that a search for lower electronic states found in our DFT code, and keeps it with the hole. Of the charges that stayed at the defect, those given are up to three that HSE06 has lowest as the Fermi level crosses the gap of 4H-SiC, with the one at its top, and the neutral one of a bare O vacancy. None under −4 was tried, and those over +4 only for some impurities and added protons. The defect's own images are removed by that model too, with static permittivities, and its cell is lined up with the clean stack at the far atoms. The PAW files are C, H, N, O and Si_GW. VASP's warning from BRMIX comes once, as a charged cell's run starts from neutral atoms' densities, and is harmless there. Where mixing didn't settle, a run went on by direct minimisation, and any error from FEXCP is that first try's.", "known_errors": "Against measurements, this study's HSE06 values (r²SCAN's at metals) were off on average by 0.32 eV (28.4%) in 55 shifts of atoms at interfaces or defects (with the right sign in 50 of the 51 of 0.3 eV or more), 0.33 eV (12.1%) in 16 shifts between layers (with the right sign in 16 of the 16 of 0.3 eV or more) and 0.42 eV (42% of a typical shift of 1 eV) in 38 lines counted from another element's or from a metal's Fermi level. Our marks are 25% with nine right signs in ten for each of the first two groups, and 0.5 eV for the third. By those, the first misses. Without GeO₂'s values, whose miss led us to change Ge's PAW file, the first group was 0.29 eV (26.6%) off, and the first misses. 49 more measured values have no calculated one. A measured peak's assignment to a bonding is itself often inferred, and some were measured on another shell, as Ga's and Ge's 3d. Of the shifts in the first two groups, Si's 36 were 0.20 eV (10.8%) off. As a test of the frozen core, HSE06's shifts between gas molecules were set against all-electron ΔSCF in PySCF: Si 2p was, on average over 5 shifts, 0.26 eV (12%) too large; C 1s was, on average over 6 shifts, 0.09 eV (2%) off, mostly too large. In r²SCAN, a cell of twice the area moved six shifts in three clean stacks by up to 0.04 eV (4% of a shift of 1 eV), and a 4 × 4 mesh of k-points by up to 0.01. A shift between two layers includes this model's interface dipole. Its error can only be judged from the band offsets, which have the functional's own error too. Over this study's defects the size checks average 0.02, 0.03 and 0.07 eV at charges 0, ±1 and ±2 (about 9, 3 and 6% of the initial-state changes), though far-reaching forms have none. At ±3 and ±4, where few have one, the correction for the defect's images averages 0.4 eV (25%). No higher charge has one, so those are the least sure. ", "notes": ["An unpaired electron splits the lines of the atoms that it lies on, and the values are of the mean.", "No value is given where it wasn't run, as r²SCAN's hole had drawn electrons into an empty level. That is so in HSE06 for Si177 in charge +1.", "No value is given where the hole pulls an empty level under the filled ones, and draws electrons into it, which sudden photoemission need not do. That is so in r²SCAN and PBEsol for Si177 in charge +1, and in PBEsol for Si177 in charge 0."], "conventions": "A shift is positive where the binding energy is higher, and counts from a layer's mean line in the clean stack: Si 2p and C 1s from that of the 4H-SiC. A mean line is that of the layer's regular inner atoms, with their mean initial state and the mean screening of up to three of them. A shift's initial-state part is that of the core's Kohn–Sham level in the ground state, and its final-state part is the rest, which comes from how the hole is screened. Each binding energy is calculated as a difference from the same line in a gas, and put on an absolute scale by the measured Si 2p at 107.3 eV in SiH₄ (as given in Ozaki, arXiv:1607.05544, 2016) and C 1s at 290.91 eV in CH₄ (as given in Huang, J. Chem. Theory Comput., 20, 7990, 2024). A shift uses no measured value. The valence edge of 4H-SiC is its bulk's, at the layer's middle in the clean stack, in each functional's own bands, and a crystal's includes spin–orbit coupling. Its distance from this cell's last filled level is our DFT code's, with r²SCAN's for PBEsol. A measurement from the Fermi level is higher by that level's height over the edge. An IAO charge is an atom's charge in our DFT code's intrinsic atomic orbitals, in HSE06, without the hole. Atoms keep their numbers in the clean stack. A depth counts from the plane that divides two layers, which an interface's own atoms can lie on either side of. Interface 1 is the Si face, (0001), of 4H-SiC under nitrided SiO₂. Interface 2 is the C face, (000-1), of 4H-SiC under nitrided SiO₂. Added atoms follow the last. A change is an atom's binding energy with the defect, less its own in the clean stack. Places in Å count from the defect's centre, with z across the layers. A size check is what a cell of twice the area, relaxed again, would add to a line's initial-state part, going by the potential at that atom in our DFT code's HSE06. The values don't include it.", "mean_lines_of_the_clean_stack": [{"line": "Si 2p", "layer": "4H-SiC", "inner_atoms": 60, "of_which_a_hole_counts_in_the_mean": 1, "shift_eV": "the zero", "Si 2p binding energy from the valence edge of 4H-SiC, eV": {"HSE06": 99.23, "r²SCAN": 99.57, "PBEsol": 99.78}, "standard_deviation_of_their_initial_state_shifts_in_PBEsol_eV": 0.13, "slope_of_the_layer's_initial_state_shifts_along_z_in_PBEsol_eV_per_nm": -0.12, "part of the line that is screening by the other layers, in the continuum model, eV": 0.04}, {"line": "C 1s", "layer": "4H-SiC", "inner_atoms": 60, "of_which_a_hole_counts_in_the_mean": 1, "shift_eV": "the zero", "C 1s binding energy from the valence edge of 4H-SiC, eV": {"HSE06": 281.51, "r²SCAN": 281.8, "PBEsol": 282.26}, "standard_deviation_of_their_initial_state_shifts_in_PBEsol_eV": 0.09, "slope_of_the_layer's_initial_state_shifts_along_z_in_PBEsol_eV_per_nm": -0.12, "part of the line that is screening by the other layers, in the continuum model, eV": 0.04}, {"line": "Si 2p", "layer": "amorphous SiO₂", "inner_atoms": 17, "of_which_a_hole_counts_in_the_mean": 3, "shift_eV": {"HSE06": 2.66, "r²SCAN": 2.72, "PBEsol": 2.51}, "Si 2p binding energy from the valence edge of 4H-SiC, eV": {"HSE06": 101.89, "r²SCAN": 102.29, "PBEsol": 102.29}, "standard_deviation_of_their_initial_state_shifts_in_PBEsol_eV": 0.18, "slope_of_the_layer's_initial_state_shifts_along_z_in_PBEsol_eV_per_nm": -0.11, "part of the line that is screening by the other layers, in the continuum model, eV": -0.16}], "the_same_atoms_in_the_clean_stack": [{"atom": "Si177", "place": "0.7 Å into the 4H-SiC from interface 1", "bonds_angstrom": {"H183": 1.48, "C163": 1.894, "C161": 1.897, "C164": 1.9}, "iao_charge": 0.9, "Si 2p shift, eV": {"HSE06": -0.02, "r²SCAN": -0.01, "PBEsol": -0.04}, "parts_of_PBEsol's_shift_eV": {"initial_state": -0.26, "final_state": 0.22}}, {"atom": "C161", "place": "1.3 Å into the 4H-SiC from interface 1", "bonds_angstrom": {"Si174": 1.872, "Si177": 1.897, "Si173": 1.919, "Si146": 1.921}, "iao_charge": -1.06, "C 1s shift, eV": {"HSE06": 0.25, "r²SCAN": 0.24, "PBEsol": 0.22}, "parts_of_PBEsol's_shift_eV": {"initial_state": 0.13, "final_state": 0.09}}], "with_the_defect": [{"charge": "+1", "net_spin_moment_mu_B": 0, "Fermi levels at which our DFT code's HSE06 has it lowest of the charges that stayed at the defect, in eV over the valence edge of 4H-SiC where that layer comes nearest, in a gap of 3.13 eV": [0.0, 1.53], "place": "1.1 Å into the 4H-SiC from interface 1", "atoms_with_a_hole": [{"atom": "Si177", "which": "0.0 Å from the defect's centre", "place": "1.1 Å into the 4H-SiC from interface 1", "bonds_angstrom": {"C163": 1.812, "C164": 1.817, "C161": 1.819}, "bond_angles_degrees": [117, 118, 119], "iao_charge": 1.19, "size_check_eV": 0.0}, {"atom": "C161", "which": "1.8 Å from the defect's centre", "place": "1.2 Å into the 4H-SiC from interface 1", "bonds_angstrom": {"Si177": 1.819, "Si174": 1.892, "Si173": 1.94, "Si146": 2.009}, "iao_charge": -1.05, "C 1s shift, eV": {"HSE06": 1.27, "r²SCAN": 1.23, "PBEsol": 1.14}, "parts_of_PBEsol's_shift_eV": {"initial_state": 1.18, "final_state": -0.04}, "change_eV": {"HSE06": 1.02, "r²SCAN": 0.99, "PBEsol": 0.92}, "parts_of_PBEsol's_change_eV": {"initial_state": 1.05, "final_state": -0.13}, "size_check_eV": 0.0}], "near_atoms_angstrom": {"Si177": [0.0, 0.0, 0.0], "C163": [1.31, -1.21, -0.33], "C164": [0.41, 1.75, -0.28], "C161": [-1.73, -0.54, -0.17], "Si146": [-1.72, -0.51, -2.18], "Si149": [0.42, 1.75, -2.22], "Si148": [1.3, -1.23, -2.24], "Si179": [2.99, -0.67, 0.34], "Si176": [0.95, -2.95, 0.3], "Si174": [-3.03, 0.74, 0.31], "Si180": [2.12, 2.3, 0.32], "Si169": [-0.89, 3.0, 0.33], "Si173": [-2.15, -2.33, 0.45], "C132": [-1.29, 1.22, -2.78], "C130": [-0.42, -1.72, -2.79], "C135": [1.72, 0.51, -2.8], "N186": [2.77, -0.46, 2.04]}, "PBEsol's initial-state changes of the near atoms' lines, with no hole, eV": {"Si177 2p": 1.71, "C163 1s": 0.95, "C164 1s": 0.98, "C161 1s": 1.05, "Si146 2p": 0.73, "Si149 2p": 0.69, "Si148 2p": 0.67, "Si179 2p": 0.53, "Si176 2p": 0.52, "Si174 2p": 0.51, "Si180 2p": 0.53, "Si169 2p": 0.5, "Si173 2p": 0.51, "C132 1s": 0.52, "C130 1s": 0.52, "C135 1s": 0.5, "N186 1s": 0.48}}, {"charge": "0", "net_spin_moment_mu_B": 1, "hirshfeld_spins_in_dft's_HSE06": {"Si177": 0.59}, "Fermi levels at which our DFT code's HSE06 has it lowest of the charges that stayed at the defect, in eV over the valence edge of 4H-SiC where that layer comes nearest, in a gap of 3.13 eV": [1.54, 2.83], "place": "0.7 Å into the 4H-SiC from interface 1", "atoms_with_a_hole": [{"atom": "Si177", "which": "0.0 Å from the defect's centre", "place": "0.7 Å into the 4H-SiC from interface 1", "bonds_angstrom": {"C163": 1.895, "C161": 1.901, "C164": 1.902}, "bond_angles_degrees": [109, 111, 112], "iao_charge": 0.75, "Si 2p shift, eV": {"HSE06": -0.12, "r²SCAN": -0.18}, "change_eV": {"HSE06": -0.1, "r²SCAN": -0.17}, "size_check_eV": 0.0}, {"atom": "C161", "which": "1.9 Å from the defect's centre", "place": "1.3 Å into the 4H-SiC from interface 1", "bonds_angstrom": {"Si174": 1.872, "Si177": 1.901, "Si173": 1.917, "Si146": 1.926}, "iao_charge": -1.05, "C 1s shift, eV": {"HSE06": 0.29, "r²SCAN": 0.27, "PBEsol": 0.27}, "parts_of_PBEsol's_shift_eV": {"initial_state": 0.26, "final_state": 0.01}, "change_eV": {"HSE06": 0.04, "r²SCAN": 0.03, "PBEsol": 0.04}, "parts_of_PBEsol's_change_eV": {"initial_state": 0.13, "final_state": -0.09}, "size_check_eV": 0.0}], "near_atoms_angstrom": {"Si177": [0.0, 0.0, 0.0], "C163": [1.3, -1.21, -0.65], "C161": [-1.74, -0.54, -0.52], "C164": [0.41, 1.76, -0.61], "Si146": [-1.72, -0.51, -2.45], "Si179": [2.97, -0.68, 0.01], "Si149": [0.41, 1.74, -2.49], "Si148": [1.29, -1.22, -2.51], "Si176": [0.96, -2.93, -0.02], "Si180": [2.1, 2.29, 0.0], "Si174": [-3.03, 0.72, -0.01], "Si169": [-0.88, 2.99, 0.0], "Si173": [-2.16, -2.3, 0.11], "N186": [2.79, -0.48, 1.72], "O232": [1.25, -2.8, 1.59], "O251": [1.84, 2.48, 1.63], "C158": [-0.8, -3.43, -0.55]}, "PBEsol's initial-state changes of the near atoms' lines, with no hole, eV": {"Si177 2p": 0.16, "C163 1s": 0.07, "C161 1s": 0.13, "C164 1s": 0.09, "Si146 2p": 0.03, "Si179 2p": 0.0, "Si149 2p": 0.01, "Si148 2p": 0.0, "Si176 2p": 0.0, "Si180 2p": 0.0, "Si174 2p": 0.01, "Si169 2p": 0.0, "Si173 2p": 0.0, "N186 1s": 0.03, "O232 1s": 0.0, "O251 1s": 0.0, "C158 1s": 0.01}}, {"charge": "−1", "net_spin_moment_mu_B": 0, "Fermi levels at which our DFT code's HSE06 has it lowest of the charges that stayed at the defect, in eV over the valence edge of 4H-SiC where that layer comes nearest, in a gap of 3.13 eV": [2.84, 3.13], "place": "0.5 Å into the 4H-SiC from interface 1", "atoms_with_a_hole": [{"atom": "Si177", "which": "0.0 Å from the defect's centre", "place": "0.5 Å into the 4H-SiC from interface 1", "bonds_angstrom": {"C161": 2.003, "C163": 2.012, "C164": 2.023}, "bond_angles_degrees": [100, 102, 103], "iao_charge": 0.25, "Si 2p shift, eV": {"HSE06": -2.12, "r²SCAN": -2.12, "PBEsol": -1.9}, "parts_of_PBEsol's_shift_eV": {"initial_state": -1.82, "final_state": -0.08}, "change_eV": {"HSE06": -2.09, "r²SCAN": -2.11, "PBEsol": -1.86}, "parts_of_PBEsol's_change_eV": {"initial_state": -1.56, "final_state": -0.3}, "size_check_eV": 0.01}, {"atom": "C161", "which": "2.0 Å from the defect's centre", "place": "1.3 Å into the 4H-SiC from interface 1", "bonds_angstrom": {"Si174": 1.85, "Si146": 1.879, "Si173": 1.892, "Si177": 2.003}, "iao_charge": -1.05, "C 1s shift, eV": {"HSE06": -0.74, "r²SCAN": -0.73, "PBEsol": -0.67}, "parts_of_PBEsol's_shift_eV": {"initial_state": -0.65, "final_state": -0.02}, "change_eV": {"HSE06": -0.99, "r²SCAN": -0.97, "PBEsol": -0.89}, "parts_of_PBEsol's_change_eV": {"initial_state": -0.78, "final_state": -0.11}, "size_check_eV": 0.01}], "near_atoms_angstrom": {"Si177": [0.0, 0.0, 0.0], "C161": [-1.74, -0.54, -0.83], "C163": [1.31, -1.2, -0.94], "C164": [0.42, 1.76, -0.9], "Si179": [2.97, -0.68, -0.3], "Si176": [0.98, -2.9, -0.32], "Si174": [-3.0, 0.72, -0.31], "Si169": [-0.85, 2.98, -0.3], "Si180": [2.09, 2.3, -0.3], "Si173": [-2.14, -2.27, -0.19], "N186": [2.85, -0.49, 1.42], "Si146": [-1.7, -0.5, -2.71], "Si149": [0.42, 1.74, -2.75], "Si148": [1.29, -1.2, -2.77], "O232": [1.3, -2.83, 1.3], "O251": [1.88, 2.5, 1.34], "O255": [-3.22, 0.7, 1.31]}, "PBEsol's initial-state changes of the near atoms' lines, with no hole, eV": {"Si177 2p": -1.56, "C161 1s": -0.78, "C163 1s": -0.75, "C164 1s": -0.74, "Si179 2p": -0.54, "Si176 2p": -0.53, "Si174 2p": -0.51, "Si169 2p": -0.51, "Si180 2p": -0.54, "Si173 2p": -0.52, "N186 1s": -0.47, "Si146 2p": -0.58, "Si149 2p": -0.57, "Si148 2p": -0.58, "O232 1s": -0.49, "O251 1s": -0.47, "O255 1s": -0.46}}], "agreement_of_the_functionals_on_the_changes": {"margin": 0.1, "all methods": {"on_each_atom's_sign": {"agree": 3, "disagree": 0, "too_close_to_tell": 2}, "on_each_pair's_order": {"agree": 10, "disagree": 0}}, "r²SCAN against HSE06": {"on_each_atom's_sign": {"agree": 3, "disagree": 0, "too_close_to_tell": 2}, "on_each_pair's_order": {"agree": 10, "disagree": 0}, "mean_difference": -0.022, "mean_absolute_difference_as_percent_of_the_mean_size": 3.5, "mean_absolute_difference_in_changes_between_atoms_as_percent_of_their_mean_size": 2.8}, "PBEsol against HSE06": {"on_each_atom's_sign": {"agree": 3, "disagree": 0, "too_close_to_tell": 1}, "on_each_pair's_order": {"agree": 6, "disagree": 0}, "mean_difference": 0.0575, "mean_absolute_difference_as_percent_of_the_mean_size": 10.4, "mean_absolute_difference_in_changes_between_atoms_as_percent_of_their_mean_size": 10.5}}, "median minutes for one hole on 32 CPUs, with each functional starting from the last one's orbitals": {"PBEsol": 3.1, "r²SCAN": 3.9, "HSE06": 19.1}, "run_times": ["single points of the ground state in VASP, in PBEsol, then r²SCAN, then HSE06, 4 runs (282 to 283 atoms): 2,583 to 3,127 s each on 32 vCPUs (AMD EPYC, Intel Xeon).", "single points with a core hole in VASP, in PBEsol, then r²SCAN, then HSE06, 12 runs (282 to 283 atoms): 1,035 to 2,977 s each on 32 vCPUs (AMD EPYC, Intel Xeon).", "single points with a core hole in VASP, in PBEsol, then r²SCAN, 2 runs (282 atoms): 943 to 1,067 s each on 32 vCPUs (AMD EPYC)."]}